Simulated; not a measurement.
{"formula": "KSr2AcSe4", "space_group": "P2/m", "property": "effective masses", "method": {"name": "r²SCAN+rVV10 without spin–orbit coupling or phonons, as the bare bands' conductivity masses, averaged over each edge's carriers at 300 K", "program": "The DFT code and BoltzTraP2 26.3.1", "known_error": "In our tests against HSE06 with spin–orbit coupling, r²SCAN's mean masses were 8% off for the electrons of 12 semiconductors and 13% off for the holes of nine, which were mostly too light."}, "notes": ["A carrier's mass is the harmonic mean over directions.", "The distance to the next band is the least at one k-point, among the states within 0.1 eV of the edge.", "Spin–orbit coupling on its heavy atoms can change the masses markedly.", "The remaining notes are on the crystal's structure and ground state.", "The gap in r²SCAN+rVV10 is typically 20 to 30% too narrow, by our tests.", "With spin–orbit coupling a gap in r²SCAN+rVV10 is usually too narrow, so it needn't be nearer the real one than the gap without."], "structure": {"cell": {"a": 7.709, "b": 4.484, "c": 7.722, "beta": 108.71}, "sites": [["K", "1a", 0, 0, 0], ["Sr", "1e", 0.5, 0.5, 0], ["Sr", "1g", 0.5, 0, 0.5], ["Ac", "1f", 0, 0.5, 0.5], ["Se", "2m", 0.2511, 0, 0.743], ["Se", "2n", 0.2599, 0.5, 0.2654]], "relaxed_in": "r²SCAN+rVV10", "starting_structure": "a calculated one from the Alexandria database"}, "values": {"electron_mass_mₑ": 0.47, "electron_masses_by_direction_mₑ": {"along b": 0.33, "along [101]": 0.33, "along [10−1]": 3.0}, "electron_density_of_states_mass_mₑ": 0.67, "effective_density_of_conduction_states_at_300_K_per_cm3": 1.4e+19, "conduction_bottom_at": "Γ", "distance_to_the_next_conduction_band_eV": 1.42, "hole_mass_mₑ": 1.1, "hole_masses_by_direction_mₑ": {"along [101]": 0.79, "along b": 1.1, "at 2° from [10−1]": 2.1}, "hole_density_of_states_mass_mₑ": 1.4, "effective_density_of_valence_states_at_300_K_per_cm3": 4.2e+19, "valence_top_at": "Γ", "distance_to_the_next_valence_band_eV": 0.0}, "ground_state": {"method": "r²SCAN+rVV10", "program": "dft", "energy_above_hull_meV_per_atom": 38, "magnetic_order": "none"}, "run_times": {"this_property": ["r²SCAN+rVV10 single point with band energies, 6 runs (8 atoms, 36 k-points): from 14 s (bands at 72 k-points) to 43 s (bands at 255 k-points) on 16 vCPUs, summing to 2.5 min.", "BoltzTraP2, band interpolation and Boltzmann transport (8 atoms, 5 bands, 620 irreducible k-points): 29 s on 4 vCPUs (AMD EPYC).", "Together these used 41 vCPU-minutes."]}}